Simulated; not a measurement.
{"formula": "HgIn3F3", "space_group": "P2_1/m", "property": "plasma frequency and Fermi velocity", "method": {"name": "r²SCAN+rVV10", "program": "The DFT code and BoltzTraP2 26.3.1", "known_error": "In our tests on 28 metals, its plasma frequencies missed the measured ones by 13% in the median and were mostly too high, most of all in the magnets Fe and FeSn, at 1.7 and 2.6 times the measured."}, "notes": ["BoltzTraP2 interpolated the bands from 4026 irreducible k-points. The sums over the Fermi surface are at 300 K, without spin–orbit coupling. The plasma frequency is Drude's, unscreened. All electrons are taken to have one mean free path λ, which isn't calculated. Correlations that make electrons heavier are left out."], "caution": "The crystal's structure or ground state is in some doubt; see the notes after the results.", "structure": {"cell": {"a": 8.663, "b": 3.839, "c": 9.909, "beta": 117.95}, "sites": [["Hg", "2e", 0.0154, 0.25, 0.2934], ["In", "2e", 0.2168, 0.25, 0.6377], ["In", "2e", 0.3611, 0.25, 0.3071], ["In", "2e", 0.7003, 0.25, 0.9929], ["F", "2e", 0.3876, 0.25, 0.9069], ["F", "2e", 0.4815, 0.25, 0.5789], ["F", "2e", 0.6173, 0.25, 0.2969]], "relaxed_in": "r²SCAN+rVV10", "starting_structure": "a calculated one from the Alexandria database"}, "values": {"plasma_frequency_eV": 1.74, "rms_fermi_velocity_1e5_m_per_s": 2.85, "resistivity_times_mean_free_path_1e-16_ohm_m2": 54.7, "lowest_plasma_frequency_eV": 0.95, "highest_plasma_frequency_eV": 2.47, "resistivity_times_mean_free_path_along_best_axis_1e-16_ohm_m2": 33.4, "resistivity_times_mean_free_path_along_worst_axis_1e-16_ohm_m2": 132}, "ground_state": {"method": "r²SCAN+rVV10", "program": "dft", "energy_above_hull_meV_per_atom": 87, "magnetic_order": "none"}, "notes_on_the_results": {"notes": ["The plasma frequency is 2.47 eV at 4° from c, 1.45 along b and 0.95 at 4° from the normal to the bc plane, with a root mean square of 1.74. On their own k-mesh, these sums have 0.30 states per eV and atom at the Fermi level.", "The resistivity times λ is 33.4 × 10⁻¹⁶ Ω m² at 4° from c, 57.6 along b and 132 at 4° from the normal to the bc plane, with a harmonic mean of 54.7.", "The remaining notes are on the crystal's structure and ground state.", "The crystal's relaxation moved far from the starting structure."]}, "run_times": {"this_property": ["r²SCAN+rVV10 single point with band energies, 10 runs (14 atoms, 168 k-points): from 13 s (bands at 320 k-points) to 45 s (bands at 534 k-points) on 16 vCPUs, summing to 4.9 min.", "BoltzTraP2, band interpolation and Boltzmann transport, 4 runs (14 atoms, 3 bands): from 3 s (74 irreducible k-points) to 9 s (1,440 irreducible k-points) on 4 vCPUs (Intel Xeon), summing to 19 s.", "BoltzTraP2, band interpolation and Boltzmann transport (14 atoms, 3 bands, 4,026 irreducible k-points): 37 s on 32 vCPUs (AMD EPYC).", "Together these used 99 vCPU-minutes."]}}